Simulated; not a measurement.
{"formula": "Ti2NiIr2AuAl2", "space_group": "P-4m2", "property": "electric field gradients and quadrupole couplings", "method": {"name": "r²SCAN", "program": "our DFT code", "known_error": "These runs use our DFT code's usual PAW data, as the ground state did."}, "notes": ["The gradients are for atoms at rest. Vzz is the tensor's principal value of largest size. A coupling is the size of eQVzz/h, for the isotope's tabulated quadrupole moment Q (Stone, IAEA, INDC(NDS)-0833, 2021). A site's number counts its element's sites in the structure's order.", "Spin–orbit coupling is left out, which can move the gradients at and beside Ir and Au. In our tests it moved some heavy elements' by next to nothing, and Bi's in Bi₂Se₃ by over half.", "The gradients are those of the magnetic state, whose order, uneven filling of the orbitals or slight distortion can give a site a gradient or an asymmetry that the structure's symmetry forbids. Where it makes a site's atoms differ, the largest is given. An NQR line leaves out the hyperfine field of that order, which would split it.", "The remaining notes are on the crystal's structure and ground state.", "r²SCAN can give a metal moments that are too large, or that the real one lacks, and can choose the wrong order."], "caution": "Some of these results are doubtful; see the notes after them.", "structure": {"cell": {"a": 4.032, "c": 7.068}, "sites": [["Ti", "2g", 0, 0.5, 0.2335], ["Ni", "1a", 0, 0, 0], ["Ir", "1b", 0.5, 0.5, 0], ["Ir", "1d", 0, 0, 0.5], ["Au", "1c", 0.5, 0.5, 0.5], ["Al", "2g", 0, 0.5, 0.7665]], "relaxed_in": "r²SCAN", "starting_structure": "a calculated one from the Open Quantum Materials Database"}, "values": {"sites": {"Ti": {"Vzz_1e21_V_per_m2": -1.44, "asymmetry": 0.42, "isotope": "49Ti", "quadrupole_coupling_size_MHz": 8.62, "highest_NQR_line_MHz": 1.81}, "Ni": {"Vzz_1e21_V_per_m2": -4.06, "asymmetry": 0.0, "isotope": "61Ni", "quadrupole_coupling_size_MHz": 15.9, "highest_NQR_line_MHz": 7.96}, "Ir1": {"Vzz_1e21_V_per_m2": -10.7, "asymmetry": 0.0, "isotope": "191Ir", "quadrupole_coupling_size_MHz": 210, "highest_NQR_line_MHz": 105}, "Ir2": {"Vzz_1e21_V_per_m2": -9.01, "asymmetry": 0.0, "isotope": "191Ir", "quadrupole_coupling_size_MHz": 178, "highest_NQR_line_MHz": 88.9}, "Au": {"Vzz_1e21_V_per_m2": 9.45, "asymmetry": 0.0, "Vzz_axis": "along c", "isotope": "197Au", "quadrupole_coupling_size_MHz": 125, "highest_NQR_line_MHz": 62.5}, "Al": {"Vzz_1e21_V_per_m2": 1.08, "asymmetry": 0.99, "isotope": "27Al", "quadrupole_coupling_size_MHz": 3.84, "highest_NQR_line_MHz": 1.02}}}, "ground_state": {"method": "r²SCAN", "program": "our DFT code", "energy_above_hull_meV_per_atom": 89, "magnetic_order": "ferromagnetic", "kind_of_order_is_decided_in_this_method": false}, "notes_on_the_results": {"notes": ["By Löwdin's projections in our DFT code, Au's d orbitals hold 9.51 electrons, and dxy + dx²−y² − (dxz + dyz)/2 − dz² is −0.07, with z along the axis of Vzz. These counts move charge from anions to cations, so they compare only between sites with like neighbours, and to about 0.03 electron. A positive imbalance makes Vzz more positive, but uneven p orbitals, which aren't counted, often outweigh it.", "The gradient at Au is less sure than the known error says. Those of linear gold(I) were 11 to 38% too small, and those of square-planar gold(III) up to 1.9 mm/s off, most of all where the measured one is near zero.", "The gradient at Ir1 and Ir2 is less sure than the known error says.", "The gradient at Ni is less sure than the known error says. In our repeats of gradients over 0.3 × 10²¹ V/m² that passed our other checks, our DFT code's and VASP's sizes differed by over a quarter at 17 of 48 sites of Ni, against 4% of the sites of most other elements.", "At Ti, Ni, Ir1, Ir2 and Al, a coarser mesh of k-points may change the gradient by up to a quarter, or by 0.04 × 10²¹ V/m² where it is small.", "Where the asymmetry is near 1, Vzz's sign and axis say little.", "The remaining notes are on the crystal's structure and ground state.", "The magnetic order is undecided, since the lowest states are too close to rank with confidence."]}, "run_times": {"this_property": ["Our DFT code, r²SCAN single point with electric field gradients (8 atoms, 3,200 k-points, spin-polarised): 2.4 min on 4 vCPUs (Intel Xeon).", "Our DFT code, r²SCAN single point with electric field gradients on a coarser k-mesh as a check (8 atoms, 1,536 k-points, spin-polarised): 3.7 min on 4 vCPUs (Intel Xeon).", "Our DFT code, r²SCAN single point (8 atoms, 784 k-points, spin-polarised): 1.9 min on 4 vCPUs (Intel Xeon).", "Together these used 32 vCPU-minutes."]}}